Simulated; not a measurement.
{"formula": "NdMn3V4O12", "space_group": "R-3", "property": "relaxed structure and formation energy", "method": {"name": "r²SCAN+U (U = 1.7 eV on Mn and 1 eV on V)", "program": "our DFT code", "known_error": "On oxides and halides with a U in our tests, it missed measured formation enthalpies by 0.03 eV per atom and volumes by 1% on average. Its competing phases and elements may have used any of our builds. Put on one zero, their energies agreed within 0.13 meV per atom in nine of ten, but about one magnetic run in fifty ended in another state."}, "notes": ["A learned potential took the relaxation's first steps, and DFT finished it. No distortion of lower symmetry was looked for, except any that an order of spins or orbitals brings, so the crystal may be unstable against one.", "The hull is built from a list of measured and predicted phases of these elements, in the same method. Most of those were relaxed by a learned potential and then loosely by DFT, which in a few left the potential's cell as it was.", "The energies of the metals with a U, and of O₂, F₂ and Cl₂, each have a shift that is fitted to measured formation enthalpies.", "A label such as V1 counts that element's sites, in the structure's order.", "The crystal's structure is within 0.1 Å of space group Im-3.", "The formation energy is relative to double hcp Nd, Mn's fitted energy, V's fitted energy and O₂'s fitted energy.", "Our list of phases has no other structure of this formula, so none was compared.", "Nd is calculated as trivalent, with its 4f electrons held in the core, so their moment and levels are left out. Its PAW file is pslibrary's, regenerated with an added f projector that was set by agreement with VASP.", "Holding 4f in the core leaves false steps in formation energy from one lanthanide to the next. In our tests against measurement, and relative to La₂O₃, the sesquioxides in plain r²SCAN are bound too weakly by 0.4 eV for each Pr, 0.25 for Nd and 0.1 for Sm, and too strongly by up to 0.1 for Tb to Er and 0.2 for Tm. Gd's and Lu's, with 4f in the valence, are 0.15 and 0.2 too weak on that scale. The steps are smaller in alloys. The energy above the hull mostly cancels these steps. A frozen 4f shell overstates the lanthanides' contraction. In our r²SCAN tests against measured cells, insulators' volumes were typically 2% too large with Pr or Nd and 1 to 2% too small with Dy to Tm, against 0.5% too large with Y, La or Lu.", "In our tests on oxides, the gap in r²SCAN with a U missed measured ones by 0.5 eV on average, and was about as often too wide as too narrow.", "r²SCAN+U can choose the wrong magnetic order, or give one to a crystal that really has none.", "With a U, an order of the d orbitals can distort a crystal far more than it really does."], "caution": "Some of these results are doubtful; see the notes after them.", "structure": {"cell": {"a": 10.564, "c": 6.458}, "sites": [["Nd", "3a", 0, 0, 0], ["Mn", "9e", 0.5, 0, 0], ["V", "3b", 0, 0, 0.5], ["V", "9d", 0.5, 0, 0.5], ["O", "18f", 0.0159, 0.1595, 0.6809], ["O", "18f", 0.0446, 0.264, 0.0828]], "relaxed_in": "r²SCAN+U (U = 1.7 eV on Mn and 1 eV on V)", "before_relaxation": {"source": "a calculated one from the Materials Project", "space_group": "Im-3", "cell": {"a": 7.574}, "sites": [["Nd", "2a", 0, 0, 0], ["Mn", "6b", 0, 0.5, 0.5], ["V", "8c", 0.25, 0.25, 0.25], ["O", "24g", 0, 0.1884, 0.2964]]}}, "values": {"formation_energy_eV_per_atom": -2.556, "energy_above_hull_meV_per_atom": 30, "band_gap_eV": 0.48, "gap_is_direct": true, "least_direct_gap_eV": 0.48, "density_g_per_cm3": 5.62, "volume_Å3_per_atom": 10.4, "magnetic_order_without_4f_moments": "ferromagnetic", "kind_of_order_is_decided_in_this_method": true, "net_moment_without_4f_moments_μB_per_formula_unit": 20.0, "dimensions_of_bonding": 3, "is_polar": false, "nearest_neighbours_Å": {"V–O": 1.96, "Mn–O": 1.97, "Nd–O": 2.61}, "neighbours": {"Nd": "12 O (6 at 2.61 and 6 at 2.64 Å) [NdO₁₂ icosahedron]", "Mn": "8 O (4 at 1.97, 2 at 2.81 and 2 at 2.83 Å) [MnO₄ square, angles 84 to 96°; 4 more O at 3.31 to 3.32 Å]", "V1": "6 O at 1.99 Å [VO₆ octahedron]", "V2": "6 O (2 at 1.96, 2 at 1.99 and 2 at 2.01 Å) [VO₆ octahedron]", "O1": "2 Mn at 1.97 and 2.83 Å, 2 V at 1.99 Å and 1 Nd at 2.61 Å", "O2": "2 V at 1.96 and 2.01 Å, 2 Mn at 1.97 and 2.81 Å and 1 Nd at 2.64 Å"}, "shortest_distances_of_other_pairs_Å": {"Nd–V": 3.23, "Mn–V": 3.23, "Nd–Mn": 3.73, "Mn–Mn": 3.73, "V–V": 3.73}, "lowest_mixture_of_other_formulas": [{"formula": "MnV2O4", "space_group": "I4_1/a", "share_of_atoms": 0.467, "formation_energy_eV_per_atom": -2.418, "structure_is_from": "the Materials Project"}, {"formula": "NdVO4", "space_group": "I4_1/amd", "share_of_atoms": 0.3, "formation_energy_eV_per_atom": -3.18, "structure_is_from": "the Materials Project"}, {"formula": "Mn5VO8", "space_group": "C2/m", "share_of_atoms": 0.233, "formation_energy_eV_per_atom": -2.155, "structure_is_from": "the Materials Project"}], "energy_above_that_mixture_meV_per_atom": 30}, "notes_on_the_results": {"notes": ["The crystal's relaxation began in space group Im-3 with 20 atoms in the primitive cell, and didn't keep that symmetry.", "Through its 12 O, Nd shares faces with 8 V, edges with 6 Mn, and corners with 12 Mn. Through its 8 O, Mn shares edges with 2 Nd, 4 Mn and 8 V, and corners with 4 Nd. Through its 6 O, each V shares faces with 2 Nd, edges with 6 Mn, and corners with 6 V (V–O–V 140°).", "Occupations of the d shells' natural orbitals, out of 1 for each spin, with U = 1.7 eV on Mn and 1 eV on V: Mn, majority 1.00 × 2, 0.99, 0.97, 0.66 and minority 0.21, 0.08, 0.06, 0.04 × 2; V2, majority 0.92, 0.89, 0.28, 0.26, 0.21 and minority 0.23, 0.22, 0.12, 0.08 × 2; V1, majority 0.91 × 2, 0.27 × 2, 0.21 and minority 0.22 × 2, 0.12, 0.08 × 2.", "The electrons with a U may settle in several states, and this is the lowest that a search found in this cell. The orbitals with a U have less symmetry than the starting structure, and the atoms were free to follow.", "The band gap is direct, at the zone-boundary point k = (0, 1, 0.5). Both edges of the gap belong to the majority spin. The conduction bands are as low at a point near k = (0.06, 0.84, 0.47), to within 0.01 eV. Here k is in the reciprocal axes of the conventional cell."]}, "run_times": {"relaxation_and_ground_state": ["The learned potential PET-OMat, first guess at the structure, which DFT may not use (20 atoms): 6 s on 4 vCPUs (AMD EPYC).", "Our DFT code, r²SCAN+U single point, 8 runs (20 atoms, spin-polarised): from 12 s (3×3×3 k-mesh, light settings) to 34 s (4×4×4 k-mesh) on 4 vCPUs (AMD EPYC), summing to 2.8 min.", "Our DFT code, r²SCAN+U single point, 13 runs (spin-polarised): from 11 s (20 atoms, 5×5×5 k-mesh, light settings) to 86 s (40 atoms, 56 k-points, light settings) on 16 vCPUs (AMD EPYC), summing to 5.5 min.", "Our DFT code, r²SCAN+U search for the lowest filling of the orbitals, 3 runs (20 atoms, 3×3×3 k-mesh, spin-polarised, light settings): 21 s to 13 min each on 4 vCPUs (AMD EPYC), summing to 15 min.", "Our DFT code, r²SCAN+U relaxation, 9 runs (spin-polarised): from 26 s (20 atoms, 6×6×6 k-mesh, 2 steps) to 4.5 min (40 atoms, 48 k-points, 11 steps) on 16 vCPUs (AMD EPYC), summing to 11 min.", "Our DFT code, r²SCAN+U single point with band energies, 3 runs (20 atoms, 6×6×6 k-mesh, spin-polarised): from 17 s (bands at 19 k-points) to 25 s (bands at 107 k-points) on 16 vCPUs (AMD EPYC), summing to 60 s.", "Together these used 5.9 vCPU-hours."]}}